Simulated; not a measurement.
{"formula": "Mg3(PO4)2", "space_group": "P2_1/c", "property": "lattice thermal conductivity", "of": {"temperature_K": 300}, "method": {"name": "the phonons' Boltzmann equation with three-phonon, four-phonon and isotope scattering, and wave-like tunnelling between branches, on forces from r²SCAN", "program": "The DFT code, phono3py 4.13 and FourPhonon 1.3, with our own scripts for the force constants", "known_error": "In our test of r²SCAN near 300 K on 44 crystals that are bonded in three dimensions, it lay typically 13% above single crystals' measured values and 50% above polycrystals', and one in ten was off by a factor of 2."}, "notes": ["The crystal is taken as perfectly ordered, and any mixing of its elements on one kind of site, as in a solid solution, would usually lower the conductivity, and greatly if their masses differ widely.", "The conductivity is a mean over directions, for the perfect lattice as it is at 0 K, whether or not that survives to this temperature.", "The force constants were fitted to the forces in 70 randomly displaced supercells, with Born charges found by perturbation theory with r²SCAN.", "The strongest bonds set the cubic forces' share, which says little of a loosely held atom.", "The carriers' medians are weighted by the heat that each mode carries, and that of the free path needn't be the product of the other two. These medians follow whichever modes still carry the heat, so more scattering can raise them.", "Branches are counted from the lowest at each wavevector.", "The phonons' mesh has 189 wavevectors, and a listed mode's share of the heat is that of all its equivalent wavevectors together. The modes nearest Γ also stand for the longer waves that the mesh misses, so their shares, and those of the lowest frequencies, depend on the mesh.", "Tunnelling between branches is in the conductivity, and is left out of the shares of the heat and of the medians.", "The grains' walls are taken to scatter every phonon. The values by axis within one grain have the bulk crystal's tunnelling.", "An element's sites are numbered in the order in which the structure lists them.", "Wavevectors q are in the reciprocal axes of the conventional cell.", "The remaining notes are on the crystal's structure and ground state.", "The gap in r²SCAN is typically 20 to 30% too narrow, by our tests."], "structure": {"cell": {"a": 5.899, "b": 4.735, "c": 10.198, "beta": 90.6}, "sites": [["Mg", "2a", 0, 0, 0], ["Mg", "4e", 0.2614, 0.0121, 0.7228], ["P", "4e", 0.2444, 0.5756, 0.903], ["O", "4e", 0.033, 0.7306, 0.8384], ["O", "4e", 0.2249, 0.2454, 0.3957], ["O", "4e", 0.2437, 0.6876, 0.0445], ["O", "4e", 0.442, 0.6911, 0.8231]], "relaxed_in": "r²SCAN", "starting_structure": "a calculated one from the Materials Project"}, "values": {"conductivity_W_per_m_K": 7.8, "conductivity_by_axis_W_per_m_K": {"a": 6.5, "b": 9.9, "c": 7.0}, "principal_conductivities_W_per_m_K": [5.4, 8.1, 9.9], "isotopically_pure_conductivity_W_per_m_K": 7.8, "conductivity_in_100_nm_grains_W_per_m_K": 5.4, "conductivity_by_axis_within_one_100_nm_grain_W_per_m_K": {"a": 4.5, "b": 6.9, "c": 4.8}, "frequency_below_which_heat_is_carried_in_100_nm_grains_cm-1": {"50%": 105, "90%": 228}, "percent_of_heat_by_the_lowest_three_branches_in_100_nm_grains": 61, "lattice_thermal_diffusivity_mm2_per_s": 3.2, "isochoric_heat_capacity_MJ_per_m3_K": 2.45, "heat_carriers": {"median_free_path_nm": 32, "median_speed_km_per_s": 4.0, "median_lifetime_ps": 7.8, "percent_of_heat_capacity_that_carries_half_the_heat": 0.95}, "frequency_below_which_heat_is_carried_cm-1": {"50%": 84, "90%": 195}, "percent_of_heat_by_frequency_cm-1": {"0 to 50": 11, "50 to 100": 47, "100 to 150": 25, "150 to 200": 7, "200 to 250": 4, "250 to 300": 2, "over 300": 3}, "percent_of_heat_by_branch": {"1": 23, "2": 28, "3": 20, "4": 8, "5": 5, "6": 2, "7 to 78": 14}, "modes_that_carry_the_most_heat": [{"branch": 3, "at": "q = (0, 1/9, 0)", "equivalent_wavevectors": 2, "frequency_cm-1": 66, "speed_km_per_s": 8.1, "lifetime_ps": 26, "percent_of_heat": 5.5}, {"branch": 2, "at": "q = (0, 1/9, 1/3)", "equivalent_wavevectors": 4, "frequency_cm-1": 63, "speed_km_per_s": 4.5, "lifetime_ps": 25, "percent_of_heat": 3.9}, {"branch": 2, "at": "q = (1/7, 1/9, 0)", "equivalent_wavevectors": 4, "frequency_cm-1": 55, "speed_km_per_s": 4.8, "lifetime_ps": 22, "percent_of_heat": 3.0}, {"branch": 3, "at": "q = (1/7, 0, 0)", "equivalent_wavevectors": 2, "frequency_cm-1": 58, "speed_km_per_s": 7.5, "lifetime_ps": 16, "percent_of_heat": 2.9}, {"branch": 2, "at": "q = (1/7, 0, 0)", "equivalent_wavevectors": 2, "frequency_cm-1": 34, "speed_km_per_s": 4.2, "lifetime_ps": 40, "percent_of_heat": 2.3}, {"branch": 3, "at": "q = (1/7, 1/9, 0)", "equivalent_wavevectors": 4, "frequency_cm-1": 82, "speed_km_per_s": 7.1, "lifetime_ps": 7.8, "percent_of_heat": 2.3}, {"branch": 3, "at": "q = (0, 0, 1/3)", "equivalent_wavevectors": 2, "frequency_cm-1": 79, "speed_km_per_s": 6.7, "lifetime_ps": 9.7, "percent_of_heat": 2.2}, {"branch": 2, "at": "q = (1/7, 1/9, 1/3)", "equivalent_wavevectors": 4, "frequency_cm-1": 69, "speed_km_per_s": 4.3, "lifetime_ps": 19, "percent_of_heat": 2.2}], "heat_capacity_weighted_anharmonic_linewidth_percent_of_frequency": 1.5, "cubic_forces_at_classical_thermal_displacements_percent_of_harmonic": 13, "four_phonon_percent_of_heat_carrying_phonons_scattering": 4, "tunnelling_percent_of_conductivity": 6}, "ground_state": {"method": "r²SCAN", "program": "dft", "energy_above_hull_meV_per_atom": 0, "magnetic_order": "none"}, "notes_on_the_results": {"notes": ["The direction of the lowest principal value lies 39° from the normal to b and c.", "The conductivity would be 4% higher without four-phonon scattering, and unchanged in the relaxation-time approximation.", "Our own correction for the longest sound waves, which phono3py's mesh samples poorly, gives 16% of the conductivity.", "Tunnelling isn't calculated again for the mean values without four-phonon scattering, with one isotope of each element and in grains, but is held at 0.45 W/(m K).", "By the fitted force constants, the lowest optical mode at Γ is 118 cm⁻¹, moving the atoms mostly along a, with 49% of its kinetic energy on O (14% on O4 and 13% on O1), 28% on P and 23% on Mg (15% on Mg1); and the lowest mode of the waves that double the cell, at q = (0, 0, 1/2), is 69 cm⁻¹, moving the atoms mostly along a, with 47% of its kinetic energy on O (13% on O4 and 12% on O1), 29% on Mg (20% on Mg2) and 24% on P.", "A separate calculation of its harmonic spectrum, by frozen waves, found no imaginary mode at its own wavevectors."]}, "run_times": {"this_property": ["Drawing of randomly displaced supercells: 2 s on 4 vCPUs (Intel Xeon).", "r²SCAN single point, 72 runs: from 10 s (130 atoms, 3 k-points) to 30 s (130 atoms, 6 k-points) on 16 vCPUs (AMD EPYC), summing to 18 min.", "r²SCAN single point, 2 runs (104 atoms, 2 k-points): 20 to 21 s each on 4 vCPUs (AMD EPYC).", "r²SCAN DFPT permittivity and Born charges with their ground state (26 atoms, 36 k-points, further k-points of its own for the field's response): 15 s on 16 vCPUs (AMD EPYC).", "phono3py and FourPhonon, phonon Boltzmann transport with three-phonon scattering and randomly sampled four-phonon processes, after a fit of force constants to given forces (26 atoms, 189 three-phonon q-points): 5.5 min on 16 vCPUs (Intel Xeon).", "Together these used 6.5 vCPU-hours."]}}